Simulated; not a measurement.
{"formula": "YPd3Ga2", "space_group": "P6_3/mmc", "property": "relaxed structure and formation energy", "method": {"name": "r²SCAN", "program": "dft", "known_error": "On alloys and other crystals with few anions or none in our tests, it missed measured formation enthalpies by 0.05 eV per atom and volumes by 1.5% on average. Its competing phases and elements may have used any of our builds. Put on one zero, their energies agreed within 0.13 meV per atom in nine of ten, but about one magnetic run in fifty ended in another state."}, "notes": ["A learned potential took the relaxation's first steps, and DFT finished it. No distortion of lower symmetry was looked for, except any that an order of spins or orbitals brings, so the crystal may be unstable against one.", "The hull is built from a list of measured and predicted phases of these elements, in the same method. Most of those were relaxed by a learned potential and then loosely by DFT, which in a few left the potential's cell as it was.", "In our tests the cohesive energies of 22 transition metals missed by 0.4 eV per atom on average, and a compound carries its elements' errors in proportion.", "The states at the Fermi level are averaged over about 0.1 eV.", "A label such as Pd1 counts that element's sites, in the structure's order.", "The formation energy is relative to hcp Y (ferromagnetic in r²SCAN, unlike the real metal; the moments lower that metal by about 40 meV per Y atom), fcc Pd (ferromagnetic in r²SCAN, unlike the real metal; the moments lower that metal by about 10 meV per Pd atom) and α-Ga."], "caution": "Some of these results are doubtful; see the notes after them.", "values": {"formation_energy_eV_per_atom": -0.853, "energy_above_hull_meV_per_atom": 0, "cohesive_energy_eV_per_atom": 4.54, "band_gap_eV": 0.0, "states_at_fermi_level_per_eV_per_atom": 0.39, "unenhanced_sommerfeld_coefficient_mJ_per_K2_per_mol_of_atoms": 0.92, "density_g_per_cm3": 8.86, "volume_Å3_per_atom": 17.1, "magnetic_order": "none", "dimensions_of_bonding": 3, "is_polar": false, "nearest_neighbours_Å": {"Pd–Ga": 2.57, "Y–Pd": 2.97}, "neighbours": {"Y": "8 Pd (6 at 2.97 and 2 at 3.11 Å) and 6 Ga at 3.25 Å", "Pd1": "6 Ga at 2.73 Å, 6 Pd at 2.95 Å and 2 Y at 3.11 Å", "Pd2": "4 Ga (3 at 2.57 and 1 at 2.58 Å), 4 Pd (3 at 2.95 and 1 at 3.15 Å) and 3 Y at 2.97 Å", "Ga": "7 Pd (3 at 2.57, 1 at 2.58 and 3 at 2.73 Å) and 3 Y at 3.25 Å"}, "shortest_distances_of_other_pairs_Å": {"Ga–Ga": 3.28}, "lowest_mixture_of_other_formulas": [{"formula": "YPd6Ga4", "space_group": "P-6m2", "share_of_atoms": 0.458, "formation_energy_eV_per_atom": -0.785, "structure_is_from": "Alexandria"}, {"formula": "Y2Pd4Ga3", "space_group": "Cmce", "share_of_atoms": 0.375, "formation_energy_eV_per_atom": -0.884, "structure_is_from": "Alexandria"}, {"formula": "YPd2Ga", "space_group": "Pnma", "share_of_atoms": 0.167, "formation_energy_eV_per_atom": -0.921, "structure_is_from": "the Materials Project"}], "energy_above_that_mixture_meV_per_atom": -8}, "structure": {"cell": {"a": 4.367, "c": 12.423}, "sites": [["Y", "2b", 0, 0, 0.25], ["Pd", "2a", 0, 0, 0], ["Pd", "4f", "1/3", "2/3", 0.1234], ["Ga", "4f", "1/3", "2/3", 0.5843]], "relaxed_in": "r²SCAN", "before_relaxation": {"source": "a calculated one from the Alexandria database", "space_group": "P6_3/mmc", "cell": {"a": 4.412, "c": 12.436}, "sites": [["Y", "2b", 0, 0, 0.25], ["Pd", "2a", 0, 0, 0], ["Pd", "4f", "1/3", "2/3", 0.1251], ["Ga", "4f", "1/3", "2/3", 0.5857]]}}, "notes_on_the_results": {"notes": ["Learned potentials relaxed some other structures of this formula and put them higher, and DFT didn't calculate them, so one may still be lower. The nearest is in space group P6/mmm, and is estimated to lie about 50 meV per atom higher.", "The relaxed crystal is itself among the listed phases, one from Alexandria.", "No lower state came from starting with parallel spins."]}, "run_times": {"relaxation_and_ground_state": ["The learned potential PET-MAD, first guess at the structure, which DFT may not use (12 atoms): 10 s on 4 vCPUs (Intel Xeon).", "r²SCAN single point, 5 runs (12 atoms): from 7 s (54 k-points, spin-polarised) to 63 s (484 k-points) on 4 vCPUs, summing to 98 s.", "r²SCAN relaxation, 2 runs (12 atoms): 13 s (243 k-points, 5 steps) and 32 s (484 k-points, 4 steps) on 4 vCPUs (Intel Xeon 6975P-C).", "r²SCAN single point with band energies (12 atoms, 324 k-points, bands at 120 k-points): 20 s on 4 vCPUs (Intel Xeon 6975P-C).", "Together these used 12 vCPU-minutes."]}}